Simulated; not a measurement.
{"formula": "CsAc2(IO6)(O2)", "space_group": "P2/m", "property": "electric field gradients and quadrupole couplings", "method": {"name": "r²SCAN", "program": "dft", "known_error": "In our tests on 74 crystals, 83 quadrupole couplings of various elements lay typically 10% from the measured ones, and within 25% four times in five, though small ones can be far off."}, "notes": ["The gradients are for atoms at rest. Vzz is the tensor's principal value of largest size. A coupling is the size of eQVzz/h, for the isotope's tabulated quadrupole moment Q (Stone, IAEA, INDC(NDS)-0833, 2021). A site's number counts its element's sites in the structure's order.", "Spin–orbit coupling is left out, which can move the gradients at and beside I. In our tests it moved some heavy elements' by next to nothing, and Bi's in Bi₂Se₃ by over half.", "We haven't compared a gradient at Ac with measurement, so the known error doesn't cover it.", "The remaining notes are on the crystal's structure and ground state.", "The gap in r²SCAN is typically 20 to 30% too narrow, by our tests."], "structure": {"cell": {"a": 4.654, "b": 5.436, "c": 8.138, "beta": 105.76}, "sites": [["Cs", "1a", 0, 0, 0], ["Ac", "2n", 0.3872, 0.5, 0.6966], ["I", "1c", 0, 0, 0.5], ["O", "2m", 0.3259, 0, 0.6946], ["O", "2n", 0.3355, 0.5, 0.9931], ["O", "4o", 0.1663, 0.2582, 0.3979]], "relaxed_in": "r²SCAN", "starting_structure": "a calculated one from the Alexandria database"}, "values": {"sites": {"Cs": {"Vzz_1e21_V_per_m2": 7.84, "asymmetry": 0.2, "isotope": "133Cs", "quadrupole_coupling_size_MHz": 0.65, "highest_NQR_line_MHz": 0.139}, "Ac": {"Vzz_1e21_V_per_m2": -21.0, "asymmetry": 0.64}, "I": {"Vzz_1e21_V_per_m2": -5.41, "asymmetry": 0.28, "Vzz_axis": "towards a neighbouring O", "isotope": "127I", "quadrupole_coupling_size_MHz": 89.9, "highest_NQR_line_MHz": 26.6}, "O1": {"Vzz_1e21_V_per_m2": 14.8, "asymmetry": 0.33, "isotope": "17O", "quadrupole_coupling_size_MHz": 9.14, "highest_NQR_line_MHz": 2.68}, "O2": {"Vzz_1e21_V_per_m2": 29.7, "asymmetry": 0.17, "isotope": "17O", "quadrupole_coupling_size_MHz": 18.4, "highest_NQR_line_MHz": 5.49}, "O3": {"Vzz_1e21_V_per_m2": 13.6, "asymmetry": 0.16, "isotope": "17O", "quadrupole_coupling_size_MHz": 8.42, "highest_NQR_line_MHz": 2.51}}}, "ground_state": {"method": "r²SCAN", "program": "dft", "energy_above_hull_meV_per_atom": 13, "magnetic_order": "none"}, "notes_on_the_results": {"notes": ["By Löwdin's projections, I's p orbital along the axis of Vzz holds 0.82 electrons, and the two across it 0.83 each on average. These counts move charge from anions to cations, so they compare only between sites with like neighbours, and to about 0.03 electron. In our tests an imbalance of under 0.2 electron followed the gradient poorly."]}, "run_times": {"this_property": ["r²SCAN single point with electric field gradients (12 atoms, 192 k-points): 40 s on 4 vCPUs (Intel Xeon).", "r²SCAN single point (12 atoms, 192 k-points): 63 s on 4 vCPUs (Intel Xeon).", "Together these used 6.9 vCPU-minutes."]}}